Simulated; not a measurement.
{"formula": "Ir2Cu3", "space_group": "R-3m", "property": "electric field gradients and quadrupole couplings", "method": {"name": "r²SCAN", "program": "dft", "known_error": "These runs use the DFT code's usual PAW data, as the ground state did."}, "notes": ["The gradients are for atoms at rest. Vzz is the tensor's principal value of largest size. A coupling is the size of eQVzz/h, for the isotope's tabulated quadrupole moment Q (Stone, IAEA, INDC(NDS)-0833, 2021). A site's number counts its element's sites in the structure's order.", "Spin–orbit coupling is left out, which can move the gradients at and beside Ir. In our tests it moved some heavy elements' by next to nothing, and Bi's in Bi₂Se₃ by over half.", "The gradients are those of the magnetic state, whose order, uneven filling of the orbitals or slight distortion can give a site a gradient or an asymmetry that the structure's symmetry forbids. Where it makes a site's atoms differ, the largest is given. An NQR line leaves out the hyperfine field of that order, which would split it."], "caution": "Some of these results are doubtful; see the notes after them.", "structure": {"cell": {"a": 2.655, "c": 31.573}, "sites": [["Ir", "6c", 0, 0, 0.401], ["Cu", "3a", 0, 0, 0], ["Cu", "6c", 0, 0, 0.198]], "relaxed_in": "r²SCAN", "starting_structure": "a calculated one from the Alexandria database"}, "values": {"sites": {"Ir": {"Vzz_1e21_V_per_m2": 9.33, "asymmetry": 0.0, "Vzz_axis": "along c", "isotope": "191Ir", "quadrupole_coupling_size_MHz": 184, "highest_NQR_line_MHz": 92.0}, "Cu1": {"Vzz_1e21_V_per_m2": -2.08, "asymmetry": 0.0, "isotope": "63Cu", "quadrupole_coupling_size_MHz": 11.1, "highest_NQR_line_MHz": 5.53}, "Cu2": {"Vzz_1e21_V_per_m2": -1.55, "asymmetry": 0.0, "isotope": "63Cu", "quadrupole_coupling_size_MHz": 8.24, "highest_NQR_line_MHz": 4.12}}}, "ground_state": {"method": "r²SCAN", "program": "dft", "energy_above_hull_meV_per_atom": 69, "magnetic_order": "antiferromagnetic", "kind_of_order_is_decided_in_this_method": false}, "notes_on_the_results": {"notes": ["At Ir, a coarser mesh of k-points changes the gradient by 8%.", "By Löwdin's projections in the DFT code, Ir's d orbitals hold 8.04 electrons, and dxy + dx²−y² − (dxz + dyz)/2 − dz² is −0.28, with z along the axis of Vzz. These counts move charge from anions to cations, so they compare only between sites with like neighbours, and to about 0.03 electron. A positive imbalance makes Vzz more positive, but uneven p orbitals, which aren't counted, often outweigh it.", "The gradient at Ir is less sure than the known error says.", "At Cu1 and Cu2, a coarser mesh of k-points may change the gradient by up to a quarter, or by 0.04 × 10²¹ V/m² where it is small.", "The remaining notes are on the crystal's structure and ground state.", "The magnetic order is undecided, since the lowest states are too close to rank with confidence. DFT often gives a metal weak moments that the real one lacks, so this one's may not be real.", "Spin–orbit coupling takes the ground state's largest spin moment from 0.33 to 0.21 μB."]}, "run_times": {"this_property": ["r²SCAN single point with electric field gradients (10 atoms, 3,267 k-points, spin-polarised): 52 s on 16 vCPUs (Intel Xeon).", "r²SCAN single point with electric field gradients on a coarser k-mesh as a check (10 atoms, 1,600 k-points, spin-polarised): 90 s on 16 vCPUs (Intel Xeon).", "r²SCAN single point (10 atoms, 800 k-points, spin-polarised): 45 s on 16 vCPUs (Intel Xeon).", "Together these used 50 vCPU-minutes."]}}